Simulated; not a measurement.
{"formula": "La2ScCrS6", "space_group": "P2_1/c", "property": "phonon spectrum", "method": {"name": "harmonic phonons by finite displacements in r²SCAN", "program": "The DFT code for the forces and phonopy 4.13 for the interpolation, with our own scripts for the force constants and sums", "known_error": "In our tests of r²SCAN on magnetic insulators, mostly with a U, the highest optical frequency at Γ, without any longitudinal shift, was typically 1% from the measured one and at worst 35% (17 crystals), and the entropy, which lacks the spins' part, up to 22% too low (4)."}, "notes": ["The force constants are from frozen waves at 8 distinct wavevectors, on a superlattice that is at least 12 Å across.", "The LO–TO splitting is from Born charges and ε∞ found by perturbation theory with PBEsol+U, on the crystal as relaxed in PBEsol+U, with a U of 2.8 eV on Cr, so the longitudinal modes and the highest frequency are less sure than the rest.", "The optical frequencies at Γ are without the shift of the longitudinal modes.", "The sums over the modes are given whether or not the crystal survives to each temperature, and leave out anharmonicity, thermal expansion and the spins' part.", "An instability between the calculated wavevectors could be missed, as could a weak one to a uniform strain.", "The Debye temperature is that of a Debye spectrum with the same mean frequency, and can lie far from the usual one, which rests on the sound waves.", "The dispersion's lines are in the reciprocal axes of the conventional cell, and run from Γ up to the wave that doubles the primitive cell. A point with * is interpolated, which is least sure for the lowest branches, and can make a real mode imaginary. At ζ = 0 the longitudinal modes have their shift for that direction.", "Wavevectors q are in the reciprocal axes of the conventional cell.", "The remaining notes are on the crystal's structure and ground state.", "r²SCAN can choose the wrong magnetic order, or give one to a crystal that really has none."], "caution": "The crystal's structure or ground state is in some doubt; see the notes after the results.", "values": {"has_imaginary_modes": false, "highest_frequency_cm-1": 377, "optical_frequencies_at_gamma_cm-1": [66, 76, 80, 84, 90, 92, 97, 108, 114, 114, 117, 120, 122, 134, 152, 159, 163, 165, 169, 172, 174, 175, 188, 188, 189, 195, 198, 206, 211, 214, 215, 221, 225, 231, 245, 248, 248, 253, 255, 261, 268, 270, 275, 280, 281, 282, 285, 286, 289, 292, 299, 304, 321, 324, 335, 347, 359], "highest_longitudinal_frequency_at_gamma_cm-1": 373, "frequencies_at_zone_boundary_cm-1": {"q = (1/2, 0, 0)": [40, 56, 63, 70, 72, 74, 75, 76, 82, 87, 91, 94, 151, 152, 152, 153, 159, 160, 161, 168, 168, 173, 175, 179, 179, 182, 183, 187, 195, 195, 209, 210, 211, 214, 214, 217, 229, 237, 239, 241, 244, 245, 252, 253, 260, 275, 276, 282, 293, 295, 295, 295, 306, 309, 311, 311, 362, 363, 368, 373], "q = (0, 0, 1/2)": [46, 46, 56, 56, 76, 76, 83, 83, 95, 95, 100, 100, 118, 118, 130, 130, 147, 147, 163, 163, 172, 172, 174, 174, 184, 184, 190, 190, 200, 200, 212, 212, 219, 219, 222, 222, 232, 232, 250, 250, 257, 257, 261, 261, 272, 272, 275, 275, 281, 281, 287, 287, 295, 295, 303, 303, 360, 360, 375, 375], "q = (1/2, 1/2, 1/2)": [49, 49, 66, 66, 71, 71, 82, 82, 82, 82, 99, 99, 117, 117, 131, 131, 144, 144, 160, 160, 169, 169, 175, 175, 185, 185, 188, 188, 198, 198, 205, 205, 221, 221, 223, 223, 234, 234, 241, 241, 257, 257, 274, 274, 276, 276, 284, 284, 285, 285, 296, 296, 301, 301, 324, 324, 328, 328, 351, 351], "q = (1/2, 0, 1/2)": [51, 51, 64, 64, 66, 66, 80, 80, 84, 84, 100, 100, 128, 128, 148, 148, 156, 156, 161, 161, 172, 172, 174, 174, 187, 187, 190, 190, 195, 195, 202, 202, 210, 210, 225, 225, 229, 229, 243, 243, 249, 249, 254, 254, 279, 279, 287, 287, 291, 291, 298, 298, 299, 299, 323, 323, 347, 347, 359, 359], "q = (1/2, 1/2, 0)": [53, 53, 60, 60, 71, 71, 74, 74, 88, 88, 92, 92, 135, 135, 139, 139, 157, 157, 161, 161, 163, 163, 172, 172, 187, 187, 190, 190, 197, 197, 204, 204, 225, 225, 231, 231, 232, 232, 236, 236, 245, 245, 255, 255, 278, 278, 284, 284, 289, 289, 295, 295, 299, 299, 304, 304, 356, 356, 362, 362], "q = (0, 1/2, 1/2)": [60, 60, 63, 63, 75, 75, 78, 78, 89, 89, 101, 101, 143, 143, 144, 144, 160, 160, 164, 164, 168, 168, 169, 169, 179, 179, 183, 183, 198, 198, 201, 201, 219, 219, 229, 229, 233, 233, 239, 239, 245, 245, 255, 255, 276, 276, 281, 281, 290, 290, 292, 292, 302, 302, 308, 308, 366, 366, 376, 376], "q = (0, 1/2, 0)": [64, 64, 69, 69, 80, 80, 84, 84, 86, 86, 93, 93, 115, 115, 149, 149, 155, 155, 158, 158, 164, 164, 177, 177, 178, 178, 184, 184, 192, 192, 205, 205, 216, 216, 227, 227, 238, 238, 241, 241, 253, 253, 257, 257, 281, 281, 284, 284, 293, 293, 295, 295, 297, 297, 323, 323, 353, 353, 360, 360]}, "dispersion_cm-1": {"(ζ, 0, 0)": {"ζ = 0": [0, 0, 0, 66, 76, 80, 84, 91, 92, 97, 108, 114, 117, 117, 120, 133, 134, 152, 159, 163, 165, 169, 172, 175, 175, 188, 189, 191, 195, 201, 211, 214, 215, 221, 225, 226, 231, 248, 248, 252, 253, 257, 261, 270, 270, 275, 280, 282, 282, 286, 286, 289, 292, 304, 310, 321, 335, 347, 358, 359], "ζ = 1/4*": [38, 48, 58, 66, 72, 72, 79, 83, 88, 94, 94, 105, 119, 135, 136, 140, 144, 154, 159, 165, 165, 169, 173, 179, 183, 187, 190, 196, 197, 200, 207, 212, 215, 217, 219, 225, 234, 236, 244, 247, 250, 250, 254, 258, 261, 276, 280, 284, 288, 289, 292, 293, 298, 300, 309, 318, 349, 360, 361, 368], "ζ = 1/2": [40, 56, 63, 70, 72, 74, 75, 76, 82, 87, 91, 94, 151, 152, 152, 153, 159, 160, 161, 168, 168, 173, 175, 179, 179, 182, 183, 187, 195, 195, 209, 210, 211, 214, 214, 217, 229, 237, 239, 241, 244, 245, 252, 253, 260, 275, 276, 282, 293, 295, 295, 295, 306, 309, 311, 311, 362, 363, 368, 373]}, "(0, ζ, 0)": {"ζ = 0": [0, 0, 0, 66, 76, 80, 84, 90, 92, 97, 108, 114, 114, 117, 120, 122, 135, 152, 159, 164, 165, 172, 173, 174, 175, 188, 188, 192, 195, 198, 206, 214, 215, 215, 221, 225, 245, 247, 248, 253, 255, 261, 262, 268, 274, 275, 280, 281, 282, 285, 286, 292, 299, 304, 321, 324, 335, 347, 350, 359], "ζ = 1/4*": [37, 39, 60, 71, 78, 78, 83, 88, 89, 92, 93, 108, 117, 119, 126, 135, 143, 148, 156, 162, 166, 172, 173, 175, 179, 187, 191, 193, 196, 198, 203, 208, 211, 217, 224, 229, 239, 239, 246, 250, 252, 255, 262, 262, 275, 280, 283, 284, 288, 289, 289, 295, 295, 303, 322, 323, 345, 351, 352, 362], "ζ = 1/2": [64, 64, 69, 69, 80, 80, 84, 84, 86, 86, 93, 93, 115, 115, 149, 149, 155, 155, 158, 158, 164, 164, 177, 177, 178, 178, 184, 184, 192, 192, 205, 205, 216, 216, 227, 227, 238, 238, 241, 241, 253, 253, 257, 257, 281, 281, 284, 284, 293, 293, 295, 295, 297, 297, 323, 323, 353, 353, 360, 360]}, "(0, 0, ζ)": {"ζ = 0": [0, 0, 0, 66, 76, 80, 84, 90, 92, 97, 108, 114, 114, 117, 120, 134, 134, 152, 159, 163, 165, 169, 172, 174, 175, 188, 189, 189, 195, 202, 211, 211, 214, 215, 225, 231, 232, 248, 248, 252, 253, 261, 262, 268, 270, 275, 280, 281, 282, 285, 286, 289, 292, 299, 304, 321, 335, 347, 359, 373], "ζ = 1/4*": [25, 30, 49, 61, 74, 78, 82, 87, 92, 95, 104, 109, 116, 119, 123, 135, 140, 156, 161, 161, 169, 170, 173, 174, 175, 186, 187, 191, 196, 202, 210, 212, 216, 218, 223, 230, 230, 245, 249, 253, 255, 260, 260, 267, 267, 272, 275, 278, 281, 285, 287, 291, 294, 296, 298, 312, 347, 361, 362, 376], "ζ = 1/2": [46, 46, 56, 56, 76, 76, 83, 83, 95, 95, 100, 100, 118, 118, 130, 130, 147, 147, 163, 163, 172, 172, 174, 174, 184, 184, 190, 190, 200, 200, 212, 212, 219, 219, 222, 222, 232, 232, 250, 250, 257, 257, 261, 261, 272, 272, 275, 275, 281, 281, 287, 287, 295, 295, 303, 303, 360, 360, 375, 375]}}, "density_of_states": {"bin_width_cm-1": 20, "percent_of_modes": [0, 0, 3, 8, 7, 2, 4, 7, 9, 9, 7, 8, 9, 5, 12, 4, 1, 3, 3]}, "mean_frequency_cm-1": 202, "mean_frequency_by_element_cm-1": {"La": 102, "Sc": 214, "Cr": 217, "S": 230}, "debye_temperature_of_the_mean_frequency_K": 387, "widest_gap_cm-1": 0, "zero_point_energy_meV_per_atom": 37.5, "vibrational_free_energy_meV_per_atom": {"50 K": 37, "100 K": 34, "200 K": 18, "298 K": -8, "600 K": -129, "1000 K": -350}, "vibrational_entropy_J_per_K_mol_atoms": {"50 K": 2.7, "100 K": 9.0, "200 K": 21.0, "298 K": 29.7, "600 K": 46.3, "1000 K": 58.9}, "isochoric_heat_capacity_J_per_K_mol_atoms": {"50 K": 5.4, "100 K": 13.3, "200 K": 20.6, "298 K": 22.8, "600 K": 24.4, "1000 K": 24.7}, "isochoric_specific_heat_at_298_K_J_per_g_K": 0.402, "mean_on_site_force_constant_N_per_m": {"La": 109, "Sc": 135, "Cr": 160, "S": 110}, "rms_displacement_along_one_axis_at_298_K_Å": {"La": 0.093, "Sc": 0.084, "Cr": 0.076, "S": 0.091}, "rms_displacement_along_one_axis_at_0_K_Å": {"La": 0.038, "Sc": 0.046, "Cr": 0.042, "S": 0.052}, "rms_displacement_by_axis_at_298_K_Å": {"La": {"a": 0.103, "b": 0.084, "c": 0.095}, "Sc": {"a": 0.087, "b": 0.085, "c": 0.085}, "Cr": {"a": 0.079, "b": 0.077, "c": 0.075}, "S": {"a": 0.095, "b": 0.09, "c": 0.091}}}, "structure": {"cell": {"a": 6.489, "b": 7.056, "c": 11.411, "beta": 124.03}, "sites": [["La", "4e", 0.2829, 0.0917, 0.7513], ["Sc", "2a", 0, 0, 0], ["Cr", "2d", 0.5, 0, 0.5], ["S", "4e", 0.1537, 0.021, 0.2576], ["S", "4e", 0.2425, 0.6856, 0.0504], ["S", "4e", 0.3735, 0.199, 0.0516]], "relaxed_in": "r²SCAN", "starting_structure": "a calculated one from the Alexandria database"}, "ground_state": {"method": "r²SCAN", "program": "dft", "energy_above_hull_meV_per_atom": 13, "magnetic_order": "antiferromagnetic"}, "notes_on_the_results": {"notes": ["The zone's boundary is listed only where a wave doubles the cell. The softest mode there has 67% of its kinetic energy on La and 26% on S, and moves the atoms mostly along a.", "The spectrum has no gap wider than 6 cm⁻¹.", "The forces are those of its calculated antiferromagnetic order at 0 K.", "The remaining notes are on the crystal's structure and ground state.", "Without a U, the gap in r²SCAN of a compound with moments on an open d shell can be several times too narrow."]}, "run_times": {"this_property": ["r²SCAN single point, 145 runs (spin-polarised): from 24 s (20 atoms, 64 k-points) to 1.9 min (40 atoms, 32 k-points) on 16 vCPUs, summing to 2.8 h.", "PBEsol+U single point (20 atoms, 24 k-points, spin-polarised): 20 s on 4 vCPUs (AMD EPYC).", "PBEsol+U single point, 2 runs (20 atoms, 96 k-points, spin-polarised): 25 to 27 s each on 16 vCPUs (AMD EPYC).", "PBEsol+U relaxation (20 atoms, 54 k-points, spin-polarised, 5 steps): 28 s on 16 vCPUs (AMD EPYC).", "PBEsol+U single point with band energies, 2 runs (20 atoms, 96 k-points, spin-polarised): 32 s (bands at 34 k-points) and 68 s (bands at 202 k-points) on 16 vCPUs (AMD EPYC).", "PBEsol+U DFPT permittivity and Born charges with their ground state (20 atoms, 60 k-points, 120-point k-mesh for the density and further k-points of its own for the field's response, spin-polarised): 11 min on 16 vCPUs (AMD EPYC).", "phonopy, phonon spectrum and thermal properties from given force constants (20 atoms): 6 s on 4 vCPUs (AMD EPYC).", "phonopy, phonon density of states from given force constants (20 atoms): 3 s on 4 vCPUs (AMD EPYC).", "phonopy, phonon dispersion from given force constants (20 atoms): 2 s on 4 vCPUs (AMD EPYC).", "Together these used 48 vCPU-hours."]}}